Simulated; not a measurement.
{"film": "amorphous InGaZnO₄", "defect": "a proton", "series": "Protons in whole cells of amorphous In–Ga–Zn oxides, from film to film", "method": "Plane-wave PAW DFT in our DFT code, at the one k-point (¼, ¼, ¼) and at the film's own fixed lattice. r²SCAN found the structures, with the middle of a smooth cutoff at 330 eV in the searches and then at 540 eV. HSE06, DD-PBE0 and HISS are single points at those structures, at 510 eV. DD-PBE0 has 1/ε∞ = 0.276 of exact exchange, by the film's calculated ε∞, and HISS is a double range-separated hybrid. An even number of electrons was relaxed without spin, and then tested for a lower magnetic state in r²SCAN, but not in the hybrids. \"HSE06, relaxed\" has each structure converged again in HSE06. The search alone was at the k-point (½, ½, ½). A site is named by the metals about its O in the perfect film. The proton was relaxed from three starts on every O, and from more on the lower ones, with no anneal of the film. The hydride was relaxed in holes throughout the cell, and again about the lowest. A minimum or a hop wasn't kept if its atoms that move over 0.5 Å are 20 or more, and form a chain across the cell, and so join their own images. A glass can relax for good when it's disturbed. So at low or limiting minima the defect was undone and the film relaxed, and any gain of over 0.05 eV was added back there, and at each minimum that is nearer to that film than to the first. That test can miss a gain, so a low site may still owe some of its depth to one. It can also find a gain that a form hadn't taken, which puts that form too high. At −1, H was also searched throughout the cell as a hydroxyl beside two electrons that metals trap, mostly by drawing two metals together as the O between them made way. That search was at (¼, ¼, ¼), and passed over any form whose undoing left the glass itself lower. Each such form has its own correction for images. It had no hops, so how fast it arises is unknown. The table's energies are r²SCAN single points at 540 eV on the search's structures. An O's lowest minimum may also be one that the search for hops came upon, and the low sites were searched hardest. The cell's lowest were relaxed again at 540 eV. A linear fit of ours, of the hybrids' energies to interatomic distances, then picked any further minima of charge +1 that a hybrid might put under the lowest, and up to three of those were converged too. One was passed over if it lay in another relaxed film, or if its own or a neighbour's undoing showed a gain in r²SCAN, or by that fit one of over half its depth in a hybrid. No value is the fit's. A formation energy has the Fermi level at the same method's conduction edge, with the atoms at rest, counts O from ½O₂ and H from ½H₂, and has Kumagai and Oba's correction for a charge's images, as the mean over the cell's converged structures at that charge. The level is the Fermi level at which the lowest forms that were found at the two charges tie, wherever they lie in the cell. It's counted from that edge, so one in the gap is negative. Lengths, charges and harmonic wavenumbers are r²SCAN's. In, Ga and Zn count as bonded to O within 2.65, 2.35 and 2.5 Å, and to H within 2.45, 2.2 and 2.25. A bond to O is broken or made if it passes that by 0.15 Å on both sides.", "film's_making": "The film is modelled by 8 cubic, periodic and stoichiometric cells of 168 atoms, with no surface and no hydrogen of their own. A learned potential cooled each from a melt, at 10 K/ps from 1,900 to 700 K, at no pressure. r²SCAN relaxed the cells to zero pressure, though a cube keeps a shear stress of about 1 GPa, and aged them: it put a vacancy (neutral, and +2) or a proton at each O, or a hydride beside each metal atom, relaxed, undid that and relaxed again, and kept any form that was over 0.04 eV lower with no O–O or metal–metal bond. A wider search can still find lower ones. A sputtered or ALD film isn't made so, and its structure may differ.", "known_errors": "In six cells of different compositions, r²SCAN's search for the proton went on with more starts at every O and about 70% more hops, which lowered the lowest site in one, by 0.06 eV. An anneal by a learned potential, of 32 ps at up to 900 K, then led to a deeper site in two, by 0.12 and 0.18 eV (9 and 15% of the long-range barrier), or in all six, by up to 0.5, if changes that span the cell count. None of those cells was of lowered density. Some of a site's depth in a hybrid may be a gain of the film's that r²SCAN lacks. The remaining tests were of defects at single sites in such films. Forms in five compositions were relaxed again in cells eight times as large, in r²SCAN at the lower cutoff and with no new search. Some bare vacancies then gave their electrons to the band, and fell by 0.4 to 1.5 eV (30% of r²SCAN's gap or more), so the small cell can hold forms that a film wouldn't. They were all three neutral ones whose filled level lay within 0.3 eV of the conduction edge, three of 13 from there to 0.7, and seven of nine at +1 within 0.6, but none of 13 deeper forms. With electrons kept at the defect, 39 levels moved by 0.05 eV (root mean square; 4% of that gap), and 81 formation energies by 0.06, but 20 others, in which more than five atoms move over 0.5 Å, by 0.18 (15%). At the same structures, 16 r²SCAN levels differed in VASP by 0.04 eV, and 40 formation energies by 0.07 (root mean squares; 3 and 5% of the gap). From each method's conduction edge, 29 levels lay on average 0.57 eV higher in r²SCAN than in the RPA with G₀W₀'s edge, and 0.40 higher in HSE06 (19 and 14% of G₀W₀'s gap). DD-PBE0's and HISS's differed from the RPA's by 2 and 5% of it (root mean squares), though their gaps are 17% wider. Those tests were made before the hydroxyl was searched at −1. With about twice the starts its energy stayed within 0.05 eV at 17 of 24 sites, fell at six, by up to 0.3 eV (about 25% of r²SCAN's gap), and rose at one, by 0.4. A site then also starts from the whole cell's other minima, which lowered about one in eight, by a median of 0.3 eV and up to 1.2. Others may be missed by as much. In cells eight times as large, 20 forms with two electrons trapped beside one H were relaxed again too. Five of the nine whose filled level lay over r²SCAN's conduction edge or within 0.3 eV of it gave them to the band, but none of 11 deeper ones. With their electrons kept, their levels moved by 0.05 eV (root mean square; 3% of r²SCAN's gap). With the hydroxyl, 13 r²SCAN levels differed in VASP by 0.02 eV (2% of the gap), and 11 lay on average 0.57 eV over the RPA's, HSE06's 0.36 over, DD-PBE0's 0.04 under and HISS's 0.06 over (19, 12, 1 and 2% of G₀W₀'s gap). The correction for images puts its whole charge at the H, which by a model of two point charges lowers its level by about 0.02 eV.", "lab_check": "We found no measured thermodynamic level or formation energy of this defect in an amorphous film, so those and their trends with composition are unchecked. r²SCAN and HSE06 make H a shallow donor in crystalline ZnO, In₂O₃ and β-Ga₂O₃, as H or muonium is observed to be, while DD-PBE0 and HISS put its (+1/−1) level 0.3 eV under β-Ga₂O₃'s conduction edge. In dense amorphous InGaZnO₄ each method makes the lowest H⁺ stabler than the lowest H⁻ up to the conduction edge, in all eight cells, and in HSE06 no neutral atom was stable at any of 58 sites, as measured carriers and muons imply. A hydroxyl beside two trapped electrons, which was searched after that check, is stabler than the cell's lowest H⁺ at the edge in one of them in DD-PBE0 and HISS, and in none in r²SCAN or HSE06. With no bar set, H⁻'s filled level there (at the 50 or so sites where it stood out from the valence band) was on average 27% shallower in HSE06 than a measured state that grows with H but may be OH's, and 3 to 6% deeper in HISS and DD-PBE0. Five of hydrogen's harmonic wavenumbers in crystalline ZnO and In₂O₃ were 5.3% from measured ones in r²SCAN (root mean square, with the stretches' anharmonicity taken out), which just misses our bar of 5%. HSE06's gap of amorphous InGaZnO₄ is 21% under measured ones, and DD-PBE0's and HISS's are 8 to 9% over.", "cell": {"name": "cell 2", "atoms": "In24 Ga24 Zn24 O96", "side_Å": 12.93, "film's_density_g/cm³": 5.84, "defects_per_cm³": "5e+20"}, "table_in_r²SCAN": {"columns": "the O and its metals; and at its lowest minimum, H's distances to that O and to the next in Å, the furthest move of an atom of the film in Å, and the energy. Energies are in eV, over the table's lowest.", "rows": ["72 In2GaZn 0.986 1.94 1.3 1.05", "73 InGa2 1.009 1.70 0.6 0.86", "74 In3Zn 0.975 2.09 0.8 0.37", "75 In2GaZn 0.976 2.02 0.6 0.54", "76 InGaZn 0.991 1.86 1.1 0.56", "77 GaZn2 0.987 1.94 1.1 0.44", "78 In2Zn2 0.991 1.81 0.8 1.40", "79 InGaZn2 0.994 1.74 0.6 0.64", "80 InGaZn2 0.995 1.86 0.8 0.61", "81 In2GaZn 1.001 1.66 0.9 0.80", "82 InGaZn 0.970 2.45 0.6 0.28", "83 InGaZn2 1.065 1.45 1.3 0.52", "84 InGaZn2 0.986 1.74 1.1 0.68", "85 In2Ga 0.974 2.21 0.3 0.91", "86 InGa2 0.981 1.95 0.6 0.95", "87 InGaZn 1.029 1.60 0.6 0.80", "88 In4 0.992 1.76 0.6 1.89", "89 Ga2Zn 1.017 1.53 0.6 0.71", "90 In3Ga 0.991 1.98 0.5 0.95", "91 In2Ga2 0.972 1.94 1.5 1.12", "92 GaZn2 1.009 1.74 0.6 0.54", "93 In2GaZn 0.977 2.22 0.9 1.08", "94 In3 0.979 2.19 0.6 0.64", "95 Ga2Zn 0.985 2.06 0.6 1.41", "96 InGa2 1.002 1.77 1.1 0.65", "97 Ga2Zn 1.037 1.50 1.1 0.89", "98 InGaZn2 0.986 1.89 0.7 1.02", "99 Zn4 0.983 2.04 0.8 0.82", "100 InGaZn 1.006 1.79 0.3 0.62", "101 InGaZn 0.991 1.74 0.6 0.08", "102 Ga3 1.009 1.60 0.8 1.41", "103 InGa2 1.028 1.55 0.6 0.96", "104 In2GaZn 0.999 1.73 1.4 0.46", "105 InGa2Zn 1.003 1.72 0.8 1.31", "106 InGaZn 1.016 1.49 1.1 0.00", "107 InGaZn 0.970 2.23 1.2 0.20", "108 InGaZn2 0.983 1.88 0.5 0.84", "109 Zn4 0.971 2.47 1.0 0.26", "110 In2Ga 1.067 1.40 0.6 0.82", "111 Ga2Zn 0.970 2.57 1.0 0.05", "112 In2GaZn 0.972 2.20 0.7 1.58", "113 Ga2Zn 1.015 1.69 0.8 1.31", "114 GaZn2 1.004 1.75 0.6 0.43", "115 InGaZn2 0.972 2.62 0.8 0.90", "116 In2Zn 0.995 1.67 0.6 0.65", "117 In2Zn 0.975 2.02 0.6 0.38", "118 In2GaZn 0.975 2.27 0.7 1.65", "119 In2Zn 0.981 1.90 1.0 0.14", "120 In2Ga2 0.979 1.97 0.8 1.70", "121 InGaZn 1.052 1.55 0.8 1.07", "123 Ga2Zn 1.006 1.69 0.7 0.38", "124 In3Ga 0.994 1.71 0.7 0.99", "125 InGa2 0.975 1.98 0.5 1.33", "126 InGaZn 0.982 1.86 1.5 0.42", "127 In3 0.989 1.91 0.6 0.31", "128 InGa2 1.006 1.68 0.4 0.95", "129 In3Ga2 0.983 1.66 0.6 1.75", "130 In3Zn 0.985 1.81 2.1 0.17", "131 In2GaZn 0.986 2.08 0.7 1.22", "132 Ga2Zn 0.987 1.86 0.6 0.41", "133 InGaZn 0.989 1.97 0.5 0.83", "134 In3Zn 0.969 2.29 0.7 0.79", "135 Ga2Zn2 0.989 1.89 0.7 0.54", "136 GaZn2 0.977 2.01 1.1 0.41", "137 In2GaZn 0.982 1.75 0.8 1.13", "138 GaZn3 0.971 2.29 0.9 1.13", "139 InGaZn2 0.982 2.12 0.8 0.77", "140 In2Zn2 0.976 1.90 1.3 0.48", "141 In2GaZn 0.968 2.56 0.9 0.93", "142 In3Zn 0.996 1.66 0.7 1.31", "143 In3Zn 0.979 1.94 0.3 1.11", "144 In2Ga 0.975 2.28 0.2 0.67", "145 InGaZn 0.982 1.84 0.6 0.46", "146 InZn3 0.980 1.92 0.7 0.96", "147 Ga3Zn 0.997 1.74 0.7 1.01", "148 In2GaZn 1.003 1.70 0.4 1.03", "149 In2Ga 0.979 2.05 0.7 0.80", "150 InGaZn2 0.988 1.79 1.0 0.63", "151 Ga3 0.972 2.54 1.0 1.30", "152 In2Ga 0.982 1.81 0.9 0.45", "153 Ga2Zn 0.973 1.85 1.4 0.55", "154 In2GaZn 0.999 1.79 0.6 1.34", "155 InGa2 1.005 1.65 1.2 0.85", "156 InGaZn2 0.993 1.64 0.7 0.70", "157 In3 1.001 1.71 0.4 0.79", "158 In2Zn 1.008 1.60 0.6 0.26", "159 GaZn2 0.968 2.21 1.2 0.21", "160 InGa2Zn 0.971 2.32 0.9 1.00", "161 In3Zn 0.975 2.27 0.9 1.27", "162 InGaZn 0.968 2.55 0.6 0.54", "163 Ga2Zn 1.009 1.70 0.3 0.74", "164 InGaZn 0.970 2.35 0.6 0.42", "165 In4 1.042 1.48 0.7 1.12", "166 InGaZn2 0.996 1.77 0.8 0.93", "167 In2Zn 0.981 2.06 0.3 0.27"], "mean_eV": 0.8, "standard_deviation_eV": 0.41, "mean_by_metals_eV": {"In2Zn": "0.34 at 5 sites", "GaZn2": "0.41 at 5 sites", "InGaZn": "0.48 at 13 sites", "In3": "0.58 at 3 sites", "Ga2Zn": "0.72 at 9 sites", "In2Ga": "0.73 at 5 sites", "InGaZn2": "0.75 at 11 sites", "In3Zn": "0.84 at 6 sites", "InGa2": "0.94 at 7 sites", "In2GaZn": "1.07 at 12 sites"}}, "O_on_which_no_minimum_was_kept": {"In2Ga": 1}, "cell's_gap_eV": {"r²SCAN": 1.43, "HSE06": 2.58, "DD-PBE0": 3.53, "HISS": 3.49, "HSE06, relaxed": 2.64}, "lowest_at_charge_+1": [{"site": "O 106 (InGaZn)", "its_metals_in_the_perfect_film_(and_how_many_O_each_has)": "Ga at 1.87 Å (4 O), Zn at 1.90 Å (4 O), In at 2.10 Å (5 O)", "hydrogen_is": "a hydroxyl", "hydrogen": [{"nearest_O_Å": 1.016, "next_O_Å": 1.49, "between_those_O_Å": 2.5, "nearest_O's_metals": "Zn at 1.94 Å (4 O), Ga at 1.96 Å (5 O), In at 2.31 Å (6 O)", "Bader_charge_e": 0.63}], "H's_wavenumbers_cm⁻¹": [2691, 1252, 1085], "film's_change": {"furthest_move": "O by 1.13 Å", "move_over_0.5_Å": "4 O, 2 Zn and 1 Ga", "bonds_broken": "1 In–O, 1 Ga–O and 1 Zn–O", "bonds_made": "1 In–O, 1 Ga–O and 2 Zn–O"}, "atoms_within_3.5_Å_xyz": "H 0.00 0.00 0.00; O 0.76 -0.48 0.48; O -1.21 0.63 -0.59; Zn -0.03 2.17 -0.82; Zn 0.12 -2.31 0.34; Ga 2.46 0.50 0.54; O 1.46 2.11 0.42; Ga -2.39 0.81 0.90; O -1.78 -0.50 2.06; In 0.27 -0.36 2.74; In -2.44 -0.28 -2.02; O 0.30 -2.49 2.32; O 0.84 -3.08 -1.31", "formation_energy_eV": {"r²SCAN": -1.16, "HSE06": -0.91, "DD-PBE0": -0.51, "HISS": -0.54, "HSE06, relaxed": -0.86}}, {"site": "O 111 (Ga2Zn)", "its_metals_in_the_perfect_film_(and_how_many_O_each_has)": "Ga at 1.83 Å (4 O), Ga at 1.92 Å (4 O), Zn at 2.12 Å (5 O)", "hydrogen_is": "a hydroxyl", "hydrogen": [{"nearest_O_Å": 0.97, "next_O_Å": 2.57, "between_those_O_Å": 2.81, "nearest_O's_metals": "Ga at 1.91 Å (5 O), Zn at 2.14 Å (5 O), Zn at 2.18 Å (5 O)", "Bader_charge_e": 0.59}], "H's_wavenumbers_cm⁻¹": [3671, 951, 668], "film's_change": {"furthest_move": "Ga by 0.98 Å", "move_over_0.5_Å": "1 Ga, 1 Zn and 1 O", "bonds_broken": "1 Ga–O", "bonds_made": "1 In–O, 3 Ga–O and 2 Zn–O"}, "atoms_within_3.5_Å_xyz": "H 0.00 0.00 0.00; O -0.38 -0.86 0.23; Ga -0.98 -1.85 -1.29; Zn 1.23 -1.68 1.46; O 1.49 0.09 2.10; O 0.86 2.35 0.64; Zn -1.79 -0.76 1.83; O -2.14 1.15 1.12; O 2.72 -0.10 -0.65; O 0.64 -1.49 -2.33; In -0.31 1.90 2.31; Ga -2.73 1.17 -0.62; O -2.80 -0.62 -1.25; O -1.60 2.17 -1.61; In 2.70 1.37 0.83; Zn -0.11 3.17 -0.76; O 1.89 -2.92 -0.02", "formation_energy_eV": {"r²SCAN": -1.11, "HSE06": -0.74, "DD-PBE0": -0.32, "HISS": -0.22, "HSE06, relaxed": -0.75}}, {"site": "O 111 (Ga2Zn)", "its_metals_in_the_perfect_film_(and_how_many_O_each_has)": "Ga at 1.83 Å (4 O), Ga at 1.92 Å (4 O), Zn at 2.12 Å (5 O)", "hydrogen_is": "a hydroxyl", "hydrogen": [{"nearest_O_Å": 0.97, "next_O_Å": 2.55, "between_those_O_Å": 2.8, "nearest_O's_metals": "Ga at 1.91 Å (5 O), Zn at 2.14 Å (5 O), Zn at 2.17 Å (5 O)", "Bader_charge_e": 0.59}], "H's_wavenumbers_cm⁻¹": [3682, 947, 660], "film's_change": {"furthest_move": "Ga by 0.97 Å", "move_over_0.5_Å": "1 Ga and 1 O", "bonds_broken": "1 Ga–O", "bonds_made": "1 In–O, 1 Ga–O and 1 Zn–O"}, "atoms_within_3.5_Å_xyz": "H 0.00 0.00 0.00; O -0.39 -0.86 0.23; Ga -0.98 -1.84 -1.29; Zn 1.23 -1.66 1.43; O 1.51 0.12 2.05; O 0.85 2.42 0.69; Zn -1.79 -0.72 1.84; O -2.13 1.18 1.14; O 2.69 -0.03 -0.66; O 0.64 -1.47 -2.31; Ga -2.73 1.19 -0.60; In -0.31 1.95 2.35; O -2.81 -0.58 -1.24; O -1.60 2.21 -1.58; In 2.69 1.45 0.81; Zn -0.12 3.20 -0.73; O 1.88 -2.91 -0.03", "formation_energy_eV": {"r²SCAN": -1.07, "HSE06": -0.74, "DD-PBE0": -0.33, "HISS": -0.28, "HSE06, relaxed": -0.76}}, {"site": "O 130 (In3Zn)", "its_metals_in_the_perfect_film_(and_how_many_O_each_has)": "Zn at 1.87 Å (4 O), In at 2.07 Å (6 O), In at 2.18 Å (5 O), In at 2.60 Å (6 O)", "hydrogen_is": "a hydroxyl", "hydrogen": [{"nearest_O_Å": 0.985, "next_O_Å": 1.81, "between_those_O_Å": 2.76, "nearest_O's_metals": "Zn at 1.93 Å (4 O), In at 2.08 Å (6 O)", "Bader_charge_e": 0.63}], "H's_wavenumbers_cm⁻¹": [3329, 1110, 749], "film's_change": {"furthest_move": "Zn by 2.13 Å", "move_over_0.5_Å": "1 Zn, 1 In and 2 O", "bonds_broken": "1 In–O and 4 Zn–O", "bonds_made": "1 In–O and 2 Zn–O"}, "atoms_within_3.5_Å_xyz": "H 0.00 0.00 0.00; O -0.12 0.98 -0.01; O 0.57 -1.64 0.52; Zn -0.85 1.71 -1.65; In 0.65 1.74 1.76; O 0.17 -1.64 -2.14; O -2.39 -0.57 1.17; Ga 1.84 -1.45 1.82; In -1.21 -2.32 1.42; O 2.14 0.32 2.21; In 1.89 -2.30 -1.20; O -2.58 0.94 -1.99; O -0.76 0.85 3.29", "formation_energy_eV": {"r²SCAN": -0.98, "HSE06": -0.81, "DD-PBE0": -0.43, "HISS": -0.59, "HSE06, relaxed": -0.76}, "notes": ["This site came from another search of the cell, and was added once this one had ended. No hop from it or form at −1 about it was tried here, so the long-range barrier and D hold only once it's in equilibrium with the other sites. The lowest way out of it that a search at a single site found was 0.67 eV high in r²SCAN."]}], "lowest_H⁻_at_charge_−1,_from_165_starts": [{"hydrogen_is": "H on metal", "hydrogen": [{"nearest_O_Å": 2.697, "its_metals": "Zn at 1.62 Å (3 O), In at 1.90 Å (5 O)", "Bader_charge_e": -0.44}], "H's_wavenumbers_cm⁻¹": [1736, 792, 575], "film's_change": {"furthest_move": "O by 1.84 Å", "move_over_0.5_Å": "5 O, 3 Zn, 2 In and 1 Ga", "bonds_broken": "2 In–O, 1 Ga–O and 2 Zn–O", "bonds_made": "2 In–O, 2 Ga–O and 3 Zn–O"}, "atoms_within_3.5_Å_xyz": "H 0.00 0.00 0.00; Zn -0.66 1.14 0.94; In 1.52 -1.09 -0.31; Zn -1.59 -1.60 -0.99; O -1.44 -0.12 -2.28; O -2.63 -0.87 0.39; O 1.50 -0.22 -2.36; O 0.05 -2.80 -0.70; O 0.66 2.54 1.21; O -0.95 0.01 2.74; O 1.48 -1.83 1.74; O 2.92 0.35 0.20; O -2.39 1.87 1.24; O -1.50 2.87 -1.13; Ga -2.37 -1.20 2.23; Ga -2.29 1.51 -2.15", "formation_energy_eV": {"r²SCAN": 0.76, "HSE06": 0.68, "DD-PBE0": 0.28, "HISS": 0.34, "HSE06, relaxed": 0.66}}, {"hydrogen_is": "H on metal", "hydrogen": [{"nearest_O_Å": 2.599, "its_metals": "Ga at 1.70 Å (5 O), Zn at 1.79 Å (3 O)", "Bader_charge_e": -0.47}], "H's_wavenumbers_cm⁻¹": [1500, 913, 823], "film's_change": {"furthest_move": "Zn by 0.76 Å", "move_over_0.5_Å": "1 Zn", "bonds_broken": "1 Zn–O", "bonds_made": "1 Zn–O"}, "atoms_within_3.5_Å_xyz": "H 0.00 0.00 0.00; Ga -0.08 -0.64 -1.57; Zn -0.90 -0.28 1.52; O 0.52 -2.37 -0.92; O -2.22 1.36 -0.04; O -1.91 -1.43 -1.12; O 0.20 0.96 2.51; O -0.86 1.13 -2.32; O 1.52 0.16 -2.41; O 2.09 -1.23 1.53; Ga -1.07 2.48 -1.03; Zn 1.01 2.36 1.37; O 0.56 2.85 -0.37; O -1.11 -2.24 1.54; Ga -3.06 -0.04 -0.89; In 1.03 -2.98 1.24; Zn -1.37 -3.18 -0.14", "formation_energy_eV": {"r²SCAN": 1.02, "HSE06": 0.86, "DD-PBE0": 0.44, "HISS": 0.5, "HSE06, relaxed": 0.83}}], "level_(+1/−1)_with_H⁻_alone_at_−1,_from_the_conduction_edge_eV": {"r²SCAN": 0.96, "HSE06": 0.79, "DD-PBE0": 0.39, "HISS": 0.47, "HSE06, relaxed": 0.76}, "methods_agree_on_its_sign": true, "lowest_hydroxyls_beside_two_trapped_electrons_at_charge_−1,_from_389_starts": [{"hydrogen_is": "a hydroxyl", "hydrogen": [{"nearest_O_Å": 0.988, "next_O_Å": 1.82, "between_those_O_Å": 2.78, "nearest_O's_metals": "Ga at 1.98 Å (5 O), In at 2.14 Å (6 O)", "Bader_charge_e": 0.62}], "trapped_electrons": {"of_the_highest_filled_level": "In with 4 O has 22% (and gains 0.64 e), Zn with 3 O has 16% (and gains 0.36 e)", "closest_of_those_metals": "In–Zn at 2.69 Å, against 3.24 in the perfect film"}, "H's_wavenumbers_cm⁻¹": [3274, 1138, 837], "film's_change": {"furthest_move": "O by 1.14 Å", "move_over_0.5_Å": "1 O", "bonds_broken": "1 Zn–O"}, "atoms_within_3.5_Å_xyz": "H 0.00 0.00 0.00; O -0.14 0.90 0.38; O -0.32 -1.67 -0.65; O 2.30 0.61 -0.50; Ga 1.55 1.85 0.79; In -2.24 1.23 0.10; Zn -1.32 -1.19 -2.20; O -1.96 0.69 -1.96; Zn 1.18 -0.98 2.48; O -2.80 -0.69 0.90; In -1.62 -2.46 0.87; In -0.60 0.97 3.02; In 1.39 -2.89 -0.69; In 1.94 1.73 -2.22; O 1.29 3.15 -0.55; O -0.28 -2.33 2.54; O 2.16 -2.42 1.28", "formation_energy_eV": {"r²SCAN": 0.64, "HSE06": 0.5, "DD-PBE0": 0.13, "HISS": 0.33, "HSE06, relaxed": 0.46}, "notes": ["Here, in r²SCAN, the highest filled level lies over the conduction edge or within 0.3 eV of it, so in a larger cell the band may take its electrons."]}, {"hydrogen_is": "a hydroxyl", "hydrogen": [{"nearest_O_Å": 0.971, "next_O_Å": 2.22, "between_those_O_Å": 2.98, "nearest_O's_metals": "Zn at 1.98 Å (4 O), Zn at 2.00 Å (4 O), In at 2.28 Å (4 O)", "Bader_charge_e": 0.58}], "trapped_electrons": {"of_the_highest_filled_level": "In with 4 O has 33% (and gains 0.87 e), In with 5 O has 6% (and gains 0.12 e)", "closest_of_those_metals": "In–In at 3.12 Å, against 3.49 in the perfect film"}, "H's_wavenumbers_cm⁻¹": [3648, 831, 656], "film's_change": {"furthest_move": "O by 1.31 Å", "move_over_0.5_Å": "3 O", "bonds_broken": "1 In–O", "bonds_made": "1 Zn–O"}, "atoms_within_3.5_Å_xyz": "H 0.00 0.00 0.00; O 0.69 0.50 -0.46; O -2.06 0.46 0.68; Zn -0.45 1.94 -1.25; Zn 2.18 -0.71 -0.97; O 0.79 0.06 2.38; Zn -1.63 -1.43 1.32; In 1.51 1.74 1.27; O 0.10 -2.52 1.00; O -1.81 0.89 -2.11; O -0.65 2.88 0.55; O 1.14 -2.09 -1.85; Ga -2.99 -0.03 -1.00; O -2.76 -1.79 -0.26; Ga 0.40 -3.21 -0.67; Ga -2.09 2.13 1.48; O 3.12 -1.07 0.63; In 1.90 -1.72 2.25", "formation_energy_eV": {"r²SCAN": 0.75, "HSE06": 0.51, "DD-PBE0": 0.12, "HISS": 0.26, "HSE06, relaxed": 0.46}, "notes": ["Here, in r²SCAN, the highest filled level lies over the conduction edge or within 0.3 eV of it, so in a larger cell the band may take its electrons.", "Converging it again in HSE06 moved an atom by 0.8 Å, to another structure, whose energy is the one given."]}, {"hydrogen_is": "a hydroxyl", "hydrogen": [{"nearest_O_Å": 0.97, "next_O_Å": 2.47, "between_those_O_Å": 2.99, "nearest_O's_metals": "Zn at 2.08 Å (4 O), In at 2.23 Å (6 O), Zn at 2.25 Å (5 O)", "Bader_charge_e": 0.56}], "trapped_electrons": {"of_the_highest_filled_level": "In with 4 O has 21% (and gains 0.66 e), In with 5 O has 15% (and gains 0.44 e)", "closest_of_those_metals": "In–In at 2.85 Å, against 3.55 in the perfect film"}, "H's_wavenumbers_cm⁻¹": [3694, 870, 628], "film's_change": {"furthest_move": "O by 1.71 Å", "move_over_0.5_Å": "4 O, 2 Zn and 1 In", "bonds_broken": "3 In–O, 1 Ga–O and 2 Zn–O", "bonds_made": "1 In–O, 2 Ga–O and 4 Zn–O"}, "atoms_within_3.5_Å_xyz": "H 0.00 0.00 0.00; O -0.65 -0.71 -0.11; Zn -0.02 -1.42 1.94; O 0.76 0.29 2.33; Zn 0.32 -2.15 -1.25; In -2.50 0.53 -0.04; O -1.47 1.68 1.26; O -1.70 1.29 -1.90; O 0.92 -2.63 0.63; O 0.56 2.73 -0.85; Zn 0.12 2.66 1.25; O 2.76 0.10 -1.18; O 0.71 -1.18 -2.92; Ga -0.21 2.23 -2.59; In 2.54 2.21 -0.96", "formation_energy_eV": {"r²SCAN": 0.95, "HSE06": 0.77, "DD-PBE0": 0.38, "HISS": 0.57, "HSE06, relaxed": 0.75}}], "that_level_with_the_lower_of_H⁻_and_a_hydroxyl_beside_two_trapped_electrons_eV": {"r²SCAN": 0.9, "HSE06": 0.7, "DD-PBE0": 0.31, "HISS": 0.42, "HSE06, relaxed": 0.66}, "methods_agree_on_that_one's_sign": true, "note_on_it": "In r²SCAN it rests on a shallow trap, whose electrons the band may take in a larger cell.", "notes": ["The defect was undone at 62 minima of charge +1, and the film gained under 0.05 eV at each, in r²SCAN."], "run_times": ["rough r²SCAN relaxations of a search, in our DFT code, 158 runs (168 to 169 atoms): 65 to 2,857 s each on 4 vCPUs (AMD EPYC, Intel Xeon).", "r²SCAN single points at the search's sites, with the search for lower states, in our DFT code, 3 runs (169 atoms): 85 to 100 s each on one H200.", "r²SCAN single points at the search's sites, with the search for lower states, in our DFT code, 2 runs (169 atoms): 10 to 97 s each on one H100.", "rough r²SCAN relaxations of a search, in our DFT code, 7 runs (169 atoms): 10 to 48 s each on one H100.", "rough r²SCAN relaxations of a search, in our DFT code, 15 runs (169 atoms): 26 to 58 s each on one H200.", "r²SCAN relaxation and single point, in our DFT code, 5 runs (168 to 169 atoms): 17 to 19 s each on one H100.", "single points in HSE06, DD-PBE0, HISS, with the search for lower states, in our DFT code, 14 runs (168 to 169 atoms): 42 to 54 s each on one H100.", "HSE06 relaxation and single point, in our DFT code, 9 runs (168 to 169 atoms): 20 to 28 s each on one H200.", "r²SCAN relaxation and single point, in our DFT code, 6 runs (169 atoms): 14 to 20 s each on one H200.", "single points in HSE06, DD-PBE0, HISS, with the search for lower states, in our DFT code, 13 runs (169 atoms): 37 to 53 s each on one H200.", "HSE06 relaxation and single point, in our DFT code, 5 runs (169 atoms): 24 to 44 s each on one H100.", "r²SCAN relaxation and single point, in our DFT code, 6 runs (168 to 169 atoms): 148 to 722 s each on 8 vCPUs (AMD EPYC, Intel Xeon).", "single points in r²SCAN, HSE06, DD-PBE0, HISS, with the search for lower states, in our DFT code (168 atoms): 114 s on one H200.", "single points in HSE06, with the search for lower states, in our DFT code (168 atoms): 34 s on one H200.", "the whole cell's rough r²SCAN force constants, by finite differences, in our DFT code, 13 runs (169 atoms): 120 to 172 s each on one H200.", "the whole cell's rough r²SCAN force constants, by finite differences, in our DFT code, 7 runs (169 atoms): 130 to 166 s each on one H100.", "r²SCAN saddle search and single point, in our DFT code, 7 runs (169 atoms): 14 to 25 s each on one H200.", "HSE06 saddle search and single point, in our DFT code, 5 runs (169 atoms): 27 to 34 s each on one H200.", "r²SCAN saddle search and single point, in our DFT code, 2 runs (169 atoms): 17 s each on one H100.", "HSE06 saddle search and single point, in our DFT code, 7 runs (169 atoms): 33 to 66 s each on one H100.", "the molecule H₂ in each method, in our DFT code (2 atoms): 114 s on 8 vCPUs (AMD EPYC).", "r²SCAN saddle search and single point, in our DFT code, 3 runs (169 atoms): 333 to 340 s each on 8 vCPUs (Intel Xeon).", "r²SCAN force constants by finite differences, in our DFT code, 9 runs (169 atoms): 13 to 19 s each on one H200.", "r²SCAN force constants by finite differences, in our DFT code (169 atoms): 19 s on one H100.", "r²SCAN force constants by finite differences, in our DFT code, 3 runs (169 atoms): 404 to 1,274 s each on 8 vCPUs (AMD EPYC, Intel Xeon)."]}